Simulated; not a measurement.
{"formula": "GdY3(PO4)4", "space_group": "Cm", "property": "electric field gradients and quadrupole couplings", "method": {"name": "r²SCAN", "program": "dft", "known_error": "In our tests on 74 crystals, none a known magnet or with a U, 83 quadrupole couplings lay typically 10% from the measured ones, but small ones can be far off, and in four salts with nearly degenerate d orbitals Fe's Mössbauer splittings were mostly 1.6 to 3 times too large."}, "notes": ["The gradients are for atoms at rest. Vzz is the tensor's principal value of largest size. A coupling is the size of eQVzz/h, for the isotope's tabulated quadrupole moment Q (Stone, IAEA, INDC(NDS)-0833, 2021). A site's number counts its element's sites in the structure's order.", "Spin–orbit coupling is left out, which can move the gradients at and beside Gd. In our tests it moved some heavy elements' by next to nothing, and Bi's in Bi₂Se₃ by over half.", "The gradient at Gd is less sure than the known error says: in our tests on three metals, Gd's was 0.4 to 1.6 times the measured one.", "The gradients are those of the magnetic state, whose order, uneven filling of the orbitals or slight distortion can give a site a gradient or an asymmetry that the structure's symmetry forbids. Where it makes a site's atoms differ, the largest is given. An NQR line leaves out the hyperfine field of that order, which would split it.", "The remaining notes are on the crystal's structure and ground state.", "The gap in r²SCAN is typically 20 to 30% too narrow, by our tests.", "r²SCAN can choose the wrong magnetic order, or give one to a crystal that really has none."], "caution": "The crystal's structure or ground state is in some doubt; see the notes after the results.", "structure": {"cell": {"a": 9.192, "b": 6.925, "c": 9.192, "beta": 97.77}, "sites": [["Gd", "2a", -0.0001, 0, 0], ["Y", "2a", 0.1247, 0, 0.6245], ["Y", "2a", 0.4999, 0, 0.5002], ["Y", "2a", 0.6251, 0, 0.1257], ["P", "2a", 0.2513, 0, 0.2512], ["P", "2a", 0.3756, 0, 0.8737], ["P", "2a", 0.7485, 0, 0.749], ["P", "2a", 0.8742, 0, 0.3764], ["O", "2a", 0.2091, 0, 0.8808], ["O", "2a", 0.2433, 0, 0.4176], ["O", "2a", 0.383, 0, 0.7073], ["O", "2a", 0.4179, 0, 0.2433], ["O", "2a", 0.7077, 0, 0.3839], ["O", "2a", 0.7399, 0, 0.9154], ["O", "2a", 0.8813, 0, 0.2098], ["O", "2a", 0.9148, 0, 0.7402], ["O", "4b", 0.1692, 0.3255, 0.6698], ["O", "4b", 0.1726, 0.1751, 0.1724], ["O", "4b", 0.4548, 0.1733, 0.9541], ["O", "4b", 0.4542, 0.3258, 0.4552]], "relaxed_in": "r²SCAN", "starting_structure": "a guess, made by putting other elements into another crystal's structure, and relaxing or resizing it with learned potentials"}, "values": {"sites": {"Gd": {"Vzz_1e21_V_per_m2": -5.43, "asymmetry": 0.29, "isotope": "155Gd", "quadrupole_coupling_size_MHz": 167, "highest_NQR_line_MHz": 84.5}, "Y1": {"Vzz_1e21_V_per_m2": -3.12, "asymmetry": 0.15}, "Y2": {"Vzz_1e21_V_per_m2": -3.11, "asymmetry": 0.27}, "Y3": {"Vzz_1e21_V_per_m2": -3.28, "asymmetry": 0.15}, "P1": {"Vzz_1e21_V_per_m2": -0.79, "asymmetry": 0.09}, "P2": {"Vzz_1e21_V_per_m2": -1.03, "asymmetry": 0.03}, "P3": {"Vzz_1e21_V_per_m2": -0.8, "asymmetry": 0.09}, "P4": {"Vzz_1e21_V_per_m2": -0.92, "asymmetry": 0.03}, "O1": {"Vzz_1e21_V_per_m2": 8.87, "asymmetry": 0.14, "Vzz_axis": "along a (towards a neighbouring P)", "isotope": "17O", "quadrupole_coupling_size_MHz": 5.49, "highest_NQR_line_MHz": 1.64}, "O2": {"Vzz_1e21_V_per_m2": 9.0, "asymmetry": 0.17, "Vzz_axis": "along c (towards a neighbouring P)", "isotope": "17O", "quadrupole_coupling_size_MHz": 5.57, "highest_NQR_line_MHz": 1.66}, "O3": {"Vzz_1e21_V_per_m2": 8.97, "asymmetry": 0.13, "Vzz_axis": "along c (towards a neighbouring P)", "isotope": "17O", "quadrupole_coupling_size_MHz": 5.55, "highest_NQR_line_MHz": 1.66}, "O4": {"Vzz_1e21_V_per_m2": 9.01, "asymmetry": 0.16, "Vzz_axis": "along a (towards a neighbouring P)", "isotope": "17O", "quadrupole_coupling_size_MHz": 5.58, "highest_NQR_line_MHz": 1.67}, "O5": {"Vzz_1e21_V_per_m2": 9.02, "asymmetry": 0.15, "Vzz_axis": "along a (towards a neighbouring P)", "isotope": "17O", "quadrupole_coupling_size_MHz": 5.58, "highest_NQR_line_MHz": 1.67}, "O6": {"Vzz_1e21_V_per_m2": 9.07, "asymmetry": 0.13, "Vzz_axis": "along c (towards a neighbouring P)", "isotope": "17O", "quadrupole_coupling_size_MHz": 5.62, "highest_NQR_line_MHz": 1.68}, "O7": {"Vzz_1e21_V_per_m2": 8.91, "asymmetry": 0.15, "Vzz_axis": "along c (towards a neighbouring P)", "isotope": "17O", "quadrupole_coupling_size_MHz": 5.52, "highest_NQR_line_MHz": 1.65}, "O8": {"Vzz_1e21_V_per_m2": 9.06, "asymmetry": 0.13, "Vzz_axis": "along a (towards a neighbouring P)", "isotope": "17O", "quadrupole_coupling_size_MHz": 5.61, "highest_NQR_line_MHz": 1.68}, "O9": {"Vzz_1e21_V_per_m2": 9.02, "asymmetry": 0.16, "Vzz_axis": "towards a neighbouring P", "isotope": "17O", "quadrupole_coupling_size_MHz": 5.58, "highest_NQR_line_MHz": 1.67}, "O10": {"Vzz_1e21_V_per_m2": 9.06, "asymmetry": 0.13, "Vzz_axis": "towards a neighbouring P", "isotope": "17O", "quadrupole_coupling_size_MHz": 5.61, "highest_NQR_line_MHz": 1.68}, "O11": {"Vzz_1e21_V_per_m2": 8.87, "asymmetry": 0.14, "Vzz_axis": "towards a neighbouring P", "isotope": "17O", "quadrupole_coupling_size_MHz": 5.49, "highest_NQR_line_MHz": 1.64}, "O12": {"Vzz_1e21_V_per_m2": 9.02, "asymmetry": 0.15, "Vzz_axis": "towards a neighbouring P", "isotope": "17O", "quadrupole_coupling_size_MHz": 5.58, "highest_NQR_line_MHz": 1.67}}}, "ground_state": {"method": "r²SCAN", "program": "dft", "energy_above_hull_meV_per_atom": 1, "magnetic_order": "ferromagnetic", "kind_of_order_is_decided_in_this_method": false}, "notes_on_the_results": {"notes": ["By Löwdin's projections, O10's p orbital along the axis of Vzz holds 1.55 electrons, and the two across it 1.77 each on average; O6's p orbital along the axis of Vzz holds 1.55 electrons, and the two across it 1.77 each on average; O8's p orbital along the axis of Vzz holds 1.55 electrons, and the two across it 1.77 each on average. These counts move charge from anions to cations, so they compare only between sites with like neighbours, and to about 0.03 electron. In our tests such counts followed large changes of a gradient, but not always those of about 10%.", "The remaining notes are on the crystal's structure and ground state.", "The magnetic order is undecided, since the lowest states are too close to rank with confidence."]}, "run_times": {"this_property": ["r²SCAN single point with electric field gradients (24 atoms, 128 k-points, spin-polarised): 98 s on 16 vCPUs (Intel Xeon).", "r²SCAN single point (24 atoms, 128 k-points, spin-polarised): 1.9 min on 16 vCPUs (Intel Xeon).", "Together these used 57 vCPU-minutes."]}}